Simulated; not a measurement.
{"formula": "SbO2F", "space_group": "Cc", "property": "spontaneous polarisation and its reversal", "method": {"name": "r²SCAN, with a search for a non-polar structure from which the Berry phase could be followed, at 0 K", "program": "The DFT code, with our own scripts for that search", "known_error": "In our tests on eight crystals a second program repeated the reference's energy within about 4 meV per atom, but those references all had sound paths to their crystals, and lay less than 200 meV per atom above them."}, "notes": ["The reference was relaxed with its symmetry held, and is given with its own axes, origin and order of sites.", "Of three far references that were found, DFT was given only the two that a learned potential, PET-OMat, chose after relaxing each itself. No value here is the potential's.", "References were sought only in the crystal's primitive cell. An antipolar order that needs a larger cell wasn't tried, and could lie far lower, even below the crystal.", "The values leave out spin–orbit coupling.", "The remaining notes are on the crystal's structure and ground state.", "The gap in r²SCAN is typically 20 to 30% too narrow, by our tests."], "caution": "Some of these results are doubtful; see the notes after them.", "values": {"spontaneous_polarisation_μC_per_cm2": null, "switching_barrier_upper_bound_meV_per_atom": null, "polar_well_depth_upper_bound_meV_per_atom": null, "ideal_switching_field_upper_bound_MV_per_cm": null, "reference_energy_above_the_crystal_meV_per_atom": 275, "reference_structure": {"space_group": "C2/c", "cell": {"a": 6.984, "b": 4.862, "c": 5.334, "beta": 109.15}, "sites": [["Sb", "4e", 0, 0.3243, 0.25], ["O", "8f", 0.1798, 0.4452, 0.6091], ["F", "4a", 0, 0, 0]]}}, "structure": {"cell": {"a": 8.618, "b": 5.17, "c": 5.468, "beta": 124.58}, "sites": [["Sb", "4a", 0, 0.2185, 0], ["O", "4a", 0.0665, 0.0781, 0.7489], ["O", "4a", 0.2403, 0.3804, 0.2622], ["F", "4a", 0.4315, 0.0559, 0.7495]], "relaxed_in": "r²SCAN", "starting_structure": "a calculated one from the Materials Project"}, "ground_state": {"method": "r²SCAN", "program": "dft", "energy_above_hull_meV_per_atom": 24, "magnetic_order": "none"}, "notes_on_the_results": {"notes": ["No polarisation or barrier is given. The reference is a non-polar structure halfway to the reversed crystal, but it has no gap, or one under 0.15 eV, in r²SCAN (whose gaps are usually too narrow). Each atom is taken straight to a nearby place of its kind in the reversed copy, so routes on which a group turns far, and most on which layers slide, aren't tried.", "With no path to it, a reference this high says little of how firmly the crystal is polar, and no depth is given for the polar well.", "The search went on to far references, which take a large shear, or a shift of over 1.2 Å for some atom or 0.56 Å as a root mean square. Their paths' values are printed only for comparison, since a real crystal may well not switch by so long a route.", "A far one, in space group C2/c, lies 15.9 meV per atom above the crystal. Its unrelaxed path's barrier is 416 meV per atom, and it carries 3.9 μC/cm².", "A far one, in space group Imma, lies 114 meV per atom above the crystal. It gives no polarisation, since it has no gap, or one under 0.15 eV, in r²SCAN (whose gaps are usually too narrow).", "The remaining notes are on the crystal's structure and ground state.", "The crystal lies 24 meV per atom above another structure of this formula, one from our own calculations in space group P2_1/c, whose strongest bonds, judged by their lengths, form layers."]}, "run_times": {"this_property": ["r²SCAN relaxation, 5 runs (8 atoms): from 10 s (120 k-points, 2 steps) to 33 s (100 k-points, 14 steps) on 4 vCPUs (Intel Xeon), summing to 1.7 min.", "r²SCAN relaxation, 4 runs (8 atoms): from 8 s (7×7×7 k-mesh, 5 steps) to 12 s (405 k-points, 2 steps) on 16 vCPUs (Intel Xeon), summing to 42 s.", "r²SCAN single point (8 atoms, 980 k-points): 8 s on 16 vCPUs (Intel Xeon).", "r²SCAN single point, 2 runs (8 atoms): 13 s (384 k-points) and 17 s (9×9×9 k-mesh) on 4 vCPUs (Intel Xeon).", "The learned potential PET-OMat, screening of polarisation-switching paths (8 atoms, 3 paths): 17 s on 4 vCPUs (AMD EPYC).", "r²SCAN single point with band energies, 5 runs (8 atoms): from 9 s (120 k-points, bands at 28 k-points) to 15 s (7×7×7 k-mesh, bands at 22 k-points) on 4 vCPUs (Intel Xeon), summing to 61 s.", "r²SCAN single point with band energies, 2 runs (8 atoms, 7×7×7 k-mesh): 5 s (bands at 281 k-points) and 11 s (bands at 1,030 k-points) on 16 vCPUs (Intel Xeon).", "r²SCAN single point with Berry-phase polarisation, 11 runs (8 atoms, 7×7×7 k-mesh): 13 to 56 s each on 4 vCPUs (Intel Xeon), summing to 5.7 min.", "Together these used 54 vCPU-minutes."]}}